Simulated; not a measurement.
{"series": "on hydroxylated monoclinic HfO₂(-111), with 2.3 terminal OH and 2.3 bridging OH per nm²: MF₅ binds at O–H and loses F as HF", "what_changes": "the central atom M", "about": "These values are gathered from the members' own records, and the series may have further members that aren't given here. A pair of members is compared in the methods that have both. The methods disagree on it if two put it in opposite orders, each by more than any stated margin, and it's otherwise too close to tell if one is within that margin. Signs are counted likewise. A percentage is null where the mean size is within the margin. Agreement between methods doesn't show that they're right.", "quantities": [{"quantity": "the barrier from the lowest earlier minimum on the surface to the saddle, in eV", "methods_and_checks": ["Plane-wave PAW DFT on slabs in VASP 6.6.1, with no zero-point terms. A learned potential proposed the structures, r²SCAN+rVV10 converged them, and any other method is a single point on those. This sort of step missed our check against measurements. Against 4 measured apparent activation energies, of silanes with silica's OH and of water with Al–CH₃, with zero-point terms added, r²SCAN+rVV10 was off by 0.27 eV on average (31% of their mean size), and too low in 2. On the same structures the error was 0.26 eV (30%) in HSE06-D3(BJ), 0.28 eV (33%) in rev-vdW-DF2, 0.48 eV (56%) in RPBE. Of 5 differences over 0.3 eV between those cases, r²SCAN+rVV10 had the right sign in 3, and was off by 0.45 eV (55%) on average. One reference was measured in supercritical CO₂, and one is our slope through two measured rates. No barrier of a metal precursor, or on a nitride, was checked. As a rough test of energies, one molecule's ligand exchanges in r²SCAN+rVV10 released this share of a whole cycle's measured heat, which includes the film's condensation: 72% for Al₂O₃. These checks, and any counts of repeated searches, are from calculations in our DFT code, another code. On our DFT code's structures for 81 cases, VASP's barriers and energies differed from that code's by a mean 0.016 eV in r²SCAN+rVV10 (1.4% of their mean size), by 0.009 eV or less in HSE06-D3(BJ) and RPBE (under 1%), and by 0.031 eV in rev-vdW-DF2 (3%). In the 38 quickest of 64 cases that were repeated whole, r²SCAN+rVV10's values differed by a median 0.013 eV (1%). But three of those searches ended with another path or site, and had values up to fourfold, or 1.5 eV, apart. RPBE has no dispersion term, so can put a state that dispersion binds, as it does a large adsorbed molecule, far too high. The methods' agreement is therefore also counted without it."], "members": [{"member": "Nb (monomer)", "note": "Its own record lists a doubt.", "r²SCAN+rVV10": 1.11, "HSE06-D3(BJ)": 1.02, "rev-vdW-DF2": 0.97, "RPBE": 0.82}, {"member": "Ta (monomer)", "note": "Its own record lists a doubt.", "r²SCAN+rVV10": 1.29, "HSE06-D3(BJ)": 1.25, "rev-vdW-DF2": 1.14, "RPBE": 1.1}], "agreement": {"margin": 0.03, "all methods but RPBE": {"on_each_member's_sign": {"agree": 2, "disagree": 0}, "on_each_pair's_order": {"agree": 1, "disagree": 0}}, "all methods": {"on_each_member's_sign": {"agree": 2, "disagree": 0}, "on_each_pair's_order": {"agree": 1, "disagree": 0}}, "HSE06-D3(BJ) against r²SCAN+rVV10": {"on_each_member's_sign": {"agree": 2, "disagree": 0}, "on_each_pair's_order": {"agree": 1, "disagree": 0}, "mean_difference": -0.065, "mean_absolute_difference_as_percent_of_the_mean_size": 5.4, "mean_absolute_difference_in_changes_between_members_as_percent_of_their_mean_size": 27.8}, "rev-vdW-DF2 against r²SCAN+rVV10": {"on_each_member's_sign": {"agree": 2, "disagree": 0}, "on_each_pair's_order": {"agree": 1, "disagree": 0}, "mean_difference": -0.145, "mean_absolute_difference_as_percent_of_the_mean_size": 12.1, "mean_absolute_difference_in_changes_between_members_as_percent_of_their_mean_size": 5.6}, "RPBE against r²SCAN+rVV10": {"on_each_member's_sign": {"agree": 2, "disagree": 0}, "on_each_pair's_order": {"agree": 1, "disagree": 0}, "mean_difference": -0.24, "mean_absolute_difference_as_percent_of_the_mean_size": 20.0, "mean_absolute_difference_in_changes_between_members_as_percent_of_their_mean_size": 55.6}}}, {"quantity": "the largest rise on the whole way from the reactants to the products, any desorption included, in eV", "methods_and_checks": ["Plane-wave PAW DFT on slabs in VASP 6.6.1, with no zero-point terms. A learned potential proposed the structures, r²SCAN+rVV10 converged them, and any other method is a single point on those. This sort of step missed our check against measurements. Against 4 measured apparent activation energies, of silanes with silica's OH and of water with Al–CH₃, with zero-point terms added, r²SCAN+rVV10 was off by 0.27 eV on average (31% of their mean size), and too low in 2. On the same structures the error was 0.26 eV (30%) in HSE06-D3(BJ), 0.28 eV (33%) in rev-vdW-DF2, 0.48 eV (56%) in RPBE. Of 5 differences over 0.3 eV between those cases, r²SCAN+rVV10 had the right sign in 3, and was off by 0.45 eV (55%) on average. One reference was measured in supercritical CO₂, and one is our slope through two measured rates. No barrier of a metal precursor, or on a nitride, was checked. As a rough test of energies, one molecule's ligand exchanges in r²SCAN+rVV10 released this share of a whole cycle's measured heat, which includes the film's condensation: 72% for Al₂O₃. These checks, and any counts of repeated searches, are from calculations in our DFT code, another code. On our DFT code's structures for 81 cases, VASP's barriers and energies differed from that code's by a mean 0.016 eV in r²SCAN+rVV10 (1.4% of their mean size), by 0.009 eV or less in HSE06-D3(BJ) and RPBE (under 1%), and by 0.031 eV in rev-vdW-DF2 (3%). In the 38 quickest of 64 cases that were repeated whole, r²SCAN+rVV10's values differed by a median 0.013 eV (1%). But three of those searches ended with another path or site, and had values up to fourfold, or 1.5 eV, apart. RPBE has no dispersion term, so can put a state that dispersion binds, as it does a large adsorbed molecule, far too high. The methods' agreement is therefore also counted without it."], "members": [{"member": "Nb (monomer)", "note": "Its own record lists a doubt.", "r²SCAN+rVV10": 1.4, "HSE06-D3(BJ)": 1.12, "rev-vdW-DF2": 1.14, "RPBE": 0.82}, {"member": "Ta (monomer)", "note": "Its own record lists a doubt.", "r²SCAN+rVV10": 2.0, "HSE06-D3(BJ)": 1.76, "rev-vdW-DF2": 1.75, "RPBE": 1.31}], "agreement": {"margin": 0.03, "all methods but RPBE": {"on_each_member's_sign": {"agree": 2, "disagree": 0}, "on_each_pair's_order": {"agree": 1, "disagree": 0}}, "all methods": {"on_each_member's_sign": {"agree": 2, "disagree": 0}, "on_each_pair's_order": {"agree": 1, "disagree": 0}}, "HSE06-D3(BJ) against r²SCAN+rVV10": {"on_each_member's_sign": {"agree": 2, "disagree": 0}, "on_each_pair's_order": {"agree": 1, "disagree": 0}, "mean_difference": -0.26, "mean_absolute_difference_as_percent_of_the_mean_size": 15.3, "mean_absolute_difference_in_changes_between_members_as_percent_of_their_mean_size": 6.7}, "rev-vdW-DF2 against r²SCAN+rVV10": {"on_each_member's_sign": {"agree": 2, "disagree": 0}, "on_each_pair's_order": {"agree": 1, "disagree": 0}, "mean_difference": -0.255, "mean_absolute_difference_as_percent_of_the_mean_size": 15.0, "mean_absolute_difference_in_changes_between_members_as_percent_of_their_mean_size": 1.7}, "RPBE against r²SCAN+rVV10": {"on_each_member's_sign": {"agree": 2, "disagree": 0}, "on_each_pair's_order": {"agree": 1, "disagree": 0}, "mean_difference": -0.635, "mean_absolute_difference_as_percent_of_the_mean_size": 37.4, "mean_absolute_difference_in_changes_between_members_as_percent_of_their_mean_size": 18.3}}}, {"quantity": "the saddle's energy from the gas, in eV", "methods_and_checks": ["Plane-wave PAW DFT on slabs in VASP 6.6.1, with no zero-point terms. A learned potential proposed the structures, r²SCAN+rVV10 converged them, and any other method is a single point on those. This sort of step missed our check against measurements. Against 4 measured apparent activation energies, of silanes with silica's OH and of water with Al–CH₃, with zero-point terms added, r²SCAN+rVV10 was off by 0.27 eV on average (31% of their mean size), and too low in 2. On the same structures the error was 0.26 eV (30%) in HSE06-D3(BJ), 0.28 eV (33%) in rev-vdW-DF2, 0.48 eV (56%) in RPBE. Of 5 differences over 0.3 eV between those cases, r²SCAN+rVV10 had the right sign in 3, and was off by 0.45 eV (55%) on average. One reference was measured in supercritical CO₂, and one is our slope through two measured rates. No barrier of a metal precursor, or on a nitride, was checked. As a rough test of energies, one molecule's ligand exchanges in r²SCAN+rVV10 released this share of a whole cycle's measured heat, which includes the film's condensation: 72% for Al₂O₃. These checks, and any counts of repeated searches, are from calculations in our DFT code, another code. On our DFT code's structures for 81 cases, VASP's barriers and energies differed from that code's by a mean 0.016 eV in r²SCAN+rVV10 (1.4% of their mean size), by 0.009 eV or less in HSE06-D3(BJ) and RPBE (under 1%), and by 0.031 eV in rev-vdW-DF2 (3%). In the 38 quickest of 64 cases that were repeated whole, r²SCAN+rVV10's values differed by a median 0.013 eV (1%). But three of those searches ended with another path or site, and had values up to fourfold, or 1.5 eV, apart. RPBE has no dispersion term, so can put a state that dispersion binds, as it does a large adsorbed molecule, far too high. The methods' agreement is therefore also counted without it."], "members": [{"member": "Nb (monomer)", "note": "Its own record lists a doubt.", "r²SCAN+rVV10": -2.57, "HSE06-D3(BJ)": -2.5, "rev-vdW-DF2": -2.01, "RPBE": -0.52}, {"member": "Ta (monomer)", "note": "Its own record lists a doubt.", "r²SCAN+rVV10": -2.53, "HSE06-D3(BJ)": -2.42, "rev-vdW-DF2": -1.97, "RPBE": -0.38}], "agreement": {"margin": 0.03, "all methods but RPBE": {"on_each_member's_sign": {"agree": 2, "disagree": 0}, "on_each_pair's_order": {"agree": 1, "disagree": 0}}, "all methods": {"on_each_member's_sign": {"agree": 2, "disagree": 0}, "on_each_pair's_order": {"agree": 1, "disagree": 0}}, "HSE06-D3(BJ) against r²SCAN+rVV10": {"on_each_member's_sign": {"agree": 2, "disagree": 0}, "on_each_pair's_order": {"agree": 1, "disagree": 0}, "mean_difference": 0.09, "mean_absolute_difference_as_percent_of_the_mean_size": 3.5, "mean_absolute_difference_in_changes_between_members_as_percent_of_their_mean_size": 100.0}, "rev-vdW-DF2 against r²SCAN+rVV10": {"on_each_member's_sign": {"agree": 2, "disagree": 0}, "on_each_pair's_order": {"agree": 1, "disagree": 0}, "mean_difference": 0.56, "mean_absolute_difference_as_percent_of_the_mean_size": 22.0, "mean_absolute_difference_in_changes_between_members_as_percent_of_their_mean_size": 0.0}, "RPBE against r²SCAN+rVV10": {"on_each_member's_sign": {"agree": 2, "disagree": 0}, "on_each_pair's_order": {"agree": 1, "disagree": 0}, "mean_difference": 2.1, "mean_absolute_difference_as_percent_of_the_mean_size": 82.4, "mean_absolute_difference_in_changes_between_members_as_percent_of_their_mean_size": 250.0}}}, {"quantity": "the adsorption energy, in eV", "methods_and_checks": ["Plane-wave PAW DFT on slabs in VASP 6.6.1, with no zero-point terms. A learned potential proposed the structures, r²SCAN+rVV10 converged them, and any other method is a single point on those. This sort of step missed our check against measurements. Against 4 measured apparent activation energies, of silanes with silica's OH and of water with Al–CH₃, with zero-point terms added, r²SCAN+rVV10 was off by 0.27 eV on average (31% of their mean size), and too low in 2. On the same structures the error was 0.26 eV (30%) in HSE06-D3(BJ), 0.28 eV (33%) in rev-vdW-DF2, 0.48 eV (56%) in RPBE. Of 5 differences over 0.3 eV between those cases, r²SCAN+rVV10 had the right sign in 3, and was off by 0.45 eV (55%) on average. One reference was measured in supercritical CO₂, and one is our slope through two measured rates. No barrier of a metal precursor, or on a nitride, was checked. As a rough test of energies, one molecule's ligand exchanges in r²SCAN+rVV10 released this share of a whole cycle's measured heat, which includes the film's condensation: 72% for Al₂O₃. These checks, and any counts of repeated searches, are from calculations in our DFT code, another code. On our DFT code's structures for 81 cases, VASP's barriers and energies differed from that code's by a mean 0.016 eV in r²SCAN+rVV10 (1.4% of their mean size), by 0.009 eV or less in HSE06-D3(BJ) and RPBE (under 1%), and by 0.031 eV in rev-vdW-DF2 (3%). In the 38 quickest of 64 cases that were repeated whole, r²SCAN+rVV10's values differed by a median 0.013 eV (1%). But three of those searches ended with another path or site, and had values up to fourfold, or 1.5 eV, apart. RPBE has no dispersion term, so can put a state that dispersion binds, as it does a large adsorbed molecule, far too high. The methods' agreement is therefore also counted without it."], "members": [{"member": "Nb (monomer)", "note": "Its own record lists a doubt.", "r²SCAN+rVV10": -3.67, "HSE06-D3(BJ)": -3.52, "rev-vdW-DF2": -2.98, "RPBE": -1.35}, {"member": "Ta (monomer)", "note": "Its own record lists a doubt.", "r²SCAN+rVV10": -3.82, "HSE06-D3(BJ)": -3.67, "rev-vdW-DF2": -3.1, "RPBE": -1.48}], "agreement": {"margin": 0.03, "all methods but RPBE": {"on_each_member's_sign": {"agree": 2, "disagree": 0}, "on_each_pair's_order": {"agree": 1, "disagree": 0}}, "all methods": {"on_each_member's_sign": {"agree": 2, "disagree": 0}, "on_each_pair's_order": {"agree": 1, "disagree": 0}}, "HSE06-D3(BJ) against r²SCAN+rVV10": {"on_each_member's_sign": {"agree": 2, "disagree": 0}, "on_each_pair's_order": {"agree": 1, "disagree": 0}, "mean_difference": 0.15, "mean_absolute_difference_as_percent_of_the_mean_size": 4.0, "mean_absolute_difference_in_changes_between_members_as_percent_of_their_mean_size": 0.0}, "rev-vdW-DF2 against r²SCAN+rVV10": {"on_each_member's_sign": {"agree": 2, "disagree": 0}, "on_each_pair's_order": {"agree": 1, "disagree": 0}, "mean_difference": 0.705, "mean_absolute_difference_as_percent_of_the_mean_size": 18.8, "mean_absolute_difference_in_changes_between_members_as_percent_of_their_mean_size": 20.0}, "RPBE against r²SCAN+rVV10": {"on_each_member's_sign": {"agree": 2, "disagree": 0}, "on_each_pair's_order": {"agree": 1, "disagree": 0}, "mean_difference": 2.33, "mean_absolute_difference_as_percent_of_the_mean_size": 62.2, "mean_absolute_difference_in_changes_between_members_as_percent_of_their_mean_size": 13.3}}}, {"quantity": "the reaction energy, in eV", "methods_and_checks": ["Plane-wave PAW DFT on slabs in VASP 6.6.1, with no zero-point terms. A learned potential proposed the structures, r²SCAN+rVV10 converged them, and any other method is a single point on those. This sort of step missed our check against measurements. Against 4 measured apparent activation energies, of silanes with silica's OH and of water with Al–CH₃, with zero-point terms added, r²SCAN+rVV10 was off by 0.27 eV on average (31% of their mean size), and too low in 2. On the same structures the error was 0.26 eV (30%) in HSE06-D3(BJ), 0.28 eV (33%) in rev-vdW-DF2, 0.48 eV (56%) in RPBE. Of 5 differences over 0.3 eV between those cases, r²SCAN+rVV10 had the right sign in 3, and was off by 0.45 eV (55%) on average. One reference was measured in supercritical CO₂, and one is our slope through two measured rates. No barrier of a metal precursor, or on a nitride, was checked. As a rough test of energies, one molecule's ligand exchanges in r²SCAN+rVV10 released this share of a whole cycle's measured heat, which includes the film's condensation: 72% for Al₂O₃. These checks, and any counts of repeated searches, are from calculations in our DFT code, another code. On our DFT code's structures for 81 cases, VASP's barriers and energies differed from that code's by a mean 0.016 eV in r²SCAN+rVV10 (1.4% of their mean size), by 0.009 eV or less in HSE06-D3(BJ) and RPBE (under 1%), and by 0.031 eV in rev-vdW-DF2 (3%). In the 38 quickest of 64 cases that were repeated whole, r²SCAN+rVV10's values differed by a median 0.013 eV (1%). But three of those searches ended with another path or site, and had values up to fourfold, or 1.5 eV, apart. RPBE has no dispersion term, so can put a state that dispersion binds, as it does a large adsorbed molecule, far too high. The methods' agreement is therefore also counted without it."], "members": [{"member": "Nb (monomer)", "note": "Its own record lists a doubt.", "r²SCAN+rVV10": -2.28, "HSE06-D3(BJ)": -2.39, "rev-vdW-DF2": -1.84, "RPBE": -0.76}, {"member": "Ta (monomer)", "note": "Its own record lists a doubt.", "r²SCAN+rVV10": -2.23, "HSE06-D3(BJ)": -2.35, "rev-vdW-DF2": -1.79, "RPBE": -0.7}], "agreement": {"margin": 0.03, "all methods but RPBE": {"on_each_member's_sign": {"agree": 2, "disagree": 0}, "on_each_pair's_order": {"agree": 1, "disagree": 0}}, "all methods": {"on_each_member's_sign": {"agree": 2, "disagree": 0}, "on_each_pair's_order": {"agree": 1, "disagree": 0}}, "HSE06-D3(BJ) against r²SCAN+rVV10": {"on_each_member's_sign": {"agree": 2, "disagree": 0}, "on_each_pair's_order": {"agree": 1, "disagree": 0}, "mean_difference": -0.115, "mean_absolute_difference_as_percent_of_the_mean_size": 5.1, "mean_absolute_difference_in_changes_between_members_as_percent_of_their_mean_size": 20.0}, "rev-vdW-DF2 against r²SCAN+rVV10": {"on_each_member's_sign": {"agree": 2, "disagree": 0}, "on_each_pair's_order": {"agree": 1, "disagree": 0}, "mean_difference": 0.44, "mean_absolute_difference_as_percent_of_the_mean_size": 19.5, "mean_absolute_difference_in_changes_between_members_as_percent_of_their_mean_size": 0.0}, "RPBE against r²SCAN+rVV10": {"on_each_member's_sign": {"agree": 2, "disagree": 0}, "on_each_pair's_order": {"agree": 1, "disagree": 0}, "mean_difference": 1.52, "mean_absolute_difference_as_percent_of_the_mean_size": 67.6, "mean_absolute_difference_in_changes_between_members_as_percent_of_their_mean_size": 20.0}}}]}